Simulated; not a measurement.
{"formula": "Li2SiO3", "space_group": "Cmc2_1", "property": "relaxed structure and ground state", "method": {"name": "PBE0", "program": "dft", "in_general": "The crystal is relaxed with density functional theory in a plane-wave PAW code, using PBE0, a hybrid functional with a quarter of exact exchange, with spin. DFT starts from a learned potential's guess (PET-MAD or PET-OMat) where that lies near the starting structure, and from the starting structure too where the guess goes far. A few collinear magnetic orders are tried wherever a moment survives, and the relaxation keeps the starting symmetry unless such an order lowers it. All this is at 0 K, for perfectly ordered crystals, without zero-point energy, spin–orbit coupling, a Hubbard U or long-range dispersion forces. Here r²SCAN relaxes each crystal first and searches its magnetic orders. PBE0 then relaxes it again on a coarser k-mesh, and its energy is corrected to the usual mesh by the change that r²SCAN shows between the two. In HSE06, where we tested it, that leaves an error of about 2 meV per atom in an insulator, and up to 20 in a metal. Where both functionals give a crystal no moments and a gap of over 0.15 eV, and r²SCAN shows that the coarser mesh displaces its structure, that is corrected in the same way."}, "values": {"volume_Å3_per_atom": 9.8, "density_g_per_cm3": 2.54, "formation_energy_eV_per_atom": -2.642, "band_gap_eV": 7.92, "least_direct_gap_eV": 8.24, "magnetic_order": "none"}, "structure": {"cell": {"a": 9.362, "b": 5.375, "c": 4.673}, "sites": [["Li", "8b", 0.1749, 0.1544, 0], ["Si", "4a", 0, 0.3287, 0.4928], ["O", "4a", 0, 0.3858, 0.8459], ["O", "8b", 0.1449, 0.1907, 0.4107]], "relaxed_in": "PBE0", "starting_structure": "a measured one from the Crystallography Open Database", "before_relaxation": {"space_group": "Cmc2_1", "cell": {"a": 9.394, "b": 5.404, "c": 4.649}, "sites": [["Li", "8b", 0.1737, 0.1551, 0], ["Si", "4a", 0, 0.3297, 0.4936], ["O", "4a", 0, 0.3857, 0.8485], ["O", "8b", 0.1446, 0.1923, 0.4132]]}}, "measured": ["Measured at 298 K: a = 9.394 Å, b = 5.404 Å and c = 4.649 Å (Arima et al., Journal of the Ceramic Society of Japan, 2023; COD 1572506). The relaxed volume is 0.4% smaller. In the measured cell, the relaxed fractional coordinates put every atom within 0.02 Å of its measured place."], "notes_on_the_results": {"notes": ["Relaxed Li₂SiO₃: space group Cmc2_1, 12 atoms in the primitive cell, 9.80 Å³ per atom, 2.54 g/cm³", "Neighbours: Li has 4 O at 1.92 to 2.18 Å [LiO₄ tetrahedron, uneven bonds, angles 99 to 120°; 1 more O at 2.77 Å]. Si has 4 O (2 at 1.59 and 2 at 1.68 Å) [SiO₄ tetrahedron, angles 104 to 117°]. O1 has 2 Si at 1.68 Å (125° apart) and 2 Li at 2.18 Å. O2 has 1 Si at 1.59 Å and 3 Li (1 at 1.92, 1 at 1.93 and 1 at 1.95 Å). The shortest Li–Li distance is 2.87 Å, Si–Si 2.97 Å and Li–Si 2.98 Å.", "Formation energy: −2.642 eV per atom, from bcc Li (space group Im-3m), Si (space group Fd-3m) and O₂ molecules.", "Magnetism: no moments.", "r²SCAN had relaxed the crystal to 9.75 Å³ per atom.", "Band gap (PBE0): 7.92 eV, indirect, from the zone-boundary point k = (0, 0, 0.5) to Γ. The least direct gap is 8.24 eV, at Γ. On this structure r²SCAN's gap is 6.07 eV, and its least direct gap is 6.37 eV. Here k is in the reciprocal axes of the conventional cell."]}, "run_times": {"this_calculation": ["r²SCAN single point, 4 runs (12 atoms): from 3 s (36 k-points) to 43 s (96 k-points, spin-polarised) on 4 vCPUs (AMD EPYC), summing to 70 s.", "r²SCAN relaxation (12 atoms, 96 k-points, 5 steps): 34 s on 4 vCPUs (AMD EPYC).", "PBE0 relaxation (12 atoms, 36 k-points, 6 steps): 67 s on 16 vCPUs (AMD EPYC).", "r²SCAN single point with band energies, 3 runs (12 atoms, 96 k-points): from 6 s (bands at 7 k-points) to 14 s (bands at 115 k-points) on 4 vCPUs (AMD EPYC), summing to 27 s.", "PBE0 single point with band energies (12 atoms, 48 k-points, bands at 2 k-points): 12 s on 16 vCPUs (AMD EPYC).", "Together these used 30 vCPU-minutes."]}}